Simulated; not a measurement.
{"material": "amorphous La₀.₆Y₀.₄O₀.₉₁N₀.₃₉ on GaN", "family": "amorphous insulators on GaN and silicon carbide", "design": {"channel": "GaN", "host": "La", "guest": "Y", "share": 0.4, "nitrogen": 0.3}, "what": "band alignment of amorphous La₀.₆Y₀.₄O₀.₉₁N₀.₃₉ on GaN(0001)", "method": "The line-up is the mean of 10 stacks in r²SCAN, and the insulator's edges are the median of 6 vibrating cells in dielectric-dependent PBE0. All were quenched with the learned potential PET-MAD. The channel's edges are HSE06's, with spin–orbit coupling. The code is our DFT code, but for the channel's lattice and spin–orbit shift and the permittivity, which are VASP's. The interfaces are abrupt, with no interlayer. A stack has a gap if r²SCAN gives it over 0.3 eV at its one k-point. The others are averaged in, and the barriers are unsound if they are the majority. The optical permittivity is from r²SCAN in VASP.", "check_against_measurements": {"summary": "Barriers for holes were compared with 18 photoemission values from three groups, mostly of simple oxides on GaN. A change of insulator within one group's values was 0.63 eV off, against 1.03 eV for predicting no change, but among the metal oxides alone it was hardly better than predicting no change. Barriers for electrons failed the same check (1.6 eV off, no better than no change), and oxynitrides, the interface's own dipole and the other properties are unchecked.", "properties": {"barrier for holes": {"bar": "missed, with an error in a change of 0.63 eV, where 0.5 was allowed and predicting no change gives 1.03", "least_change_taken_as_resolved": "0.65 eV"}}, "failed": {"barrier for electrons": "an error in a change of 1.63 eV, against a bar of 0.50 and 1.60 for predicting no change"}}, "known_limit": "Against 12 measured cases on GaN and SiC, ten of this method's conduction edges were within about 0.8 eV, as often high as low. MgO's was about 3 eV too low, and that of an oxide of Al and Ti 1.5 eV too high. So a change in the barrier for electrons between insulators was no better than predicting none.", "caveats": ["By our own rule, a cell is partly crystallised if its cations' strongest Bragg peak is over half a perfect crystal's. Glassy ones have 0.15 to 0.4 of it, and some lie between.", "The hybrid's gaps of these glasses can miss those of real films by about 2 eV either way. Silica's is 9.9 eV against a measured 8.9 (Afanas'ev and Stesmans, 2000), and MgO's barriers on GaN are 2.3 eV for holes and 0.1 for electrons, against a measured 1.2 and 2.8 (Supardan and colleagues, 2019)."], "against_photoemission": "This very pair wasn't compared. In the check's La₂O₃ on GaN, the barrier for holes is 0.97 eV below one group's measured value. Nitrogen moves the valence edge, and this design may miss by another amount.", "percent_of_stacks_with_a_gap": 90.0, "channel_gap_ev": 3.154, "values": {"electron_barrier_ev": 0.67, "hole_barrier_ev": -0.727, "insulator_gap_ev": 3.097, "density_g_cm3": 5.33, "optical_permittivity": 4.682}, "standard_errors_of_sampling": {"electron_barrier_ev": 0.13, "hole_barrier_ev": 0.109, "insulator_gap_ev": 0.09, "density_g_cm3": 0.042, "optical_permittivity": 0.064}, "partly_crystallised_but_counted_with_the_rest": {"stacks": "1 of 10", "cells_of_the_glass": "1 of 6"}, "definitions": "The barrier for holes is the channel's valence edge less the insulator's, and that for electrons is the insulator's conduction edge less the channel's. By our own rule, the glass's valence edge passes over one filled level for every 20 anions, which in oxides usually puts it 0.2 to 0.7 eV under the highest, and with nitrogen can put it further. Its conduction edge passes over up to as many empty levels that are spread over fewer than ten atoms.", "run_times": ["r²SCAN and HSE06 on the channel's crystal in our DFT code (4 atoms): 11 s on 16 vCPUs (Intel Xeon).", "melt, quench and vibrations of the glass with PET-MAD, 6 runs (92 atoms): 1,525 to 1,939 s each on 4 vCPUs (AMD EPYC).", "r²SCAN relaxation of the glass in our DFT code, 6 runs (92 atoms): 209 to 1,640 s each on 16 vCPUs (AMD EPYC, Intel Xeon).", "levels of the glass in our DFT code, once with HSE06 and twice with dielectric-dependent PBE0, 6 runs (92 atoms): 271 to 1,135 s each on 16 vCPUs (AMD EPYC, Intel Xeon).", "melt and quench of the insulator on the channel with PET-MAD, 10 runs (275 atoms): 902 to 1,723 s each on 16 vCPUs (AMD EPYC).", "r²SCAN relaxation of the stack in our DFT code, 10 runs (365 atoms): 651 to 1,930 s each on 16 vCPUs (AMD EPYC, Intel Xeon)."]}